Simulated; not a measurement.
{"formula": "PdHfF6", "space_group": "P-31c", "property": "magnetic ground state among collinear orders", "method": {"name": "r²SCAN", "program": "dft", "known_error": "On insulators without a U in our tests, it told rightly whether a magnet has a net moment or is an antiferromagnet in 124 of 135, missed measured ordered moments by 0.4 μB on average, and gave an order to 9 of 22 that really have none. Its competing phases and elements may have used any of our builds. Put on one zero, their energies agreed within 0.13 meV per atom in nine of ten, but about one magnetic run in fifty ended in another state."}, "notes": ["The moments are spins alone, and a site's is that within a sphere whose radius is about 0.4 of its atom's shortest bond.", "The values with spin–orbit coupling rest on a further run, with no atom moved and the spins started along c. All the others leave it out.", "The nearest spins form triangles, whose three spins can't all be opposed. So a non-collinear order, which this search leaves out, may be lower."], "caution": "Some of these results are doubtful; see the notes after them.", "values": {"magnetic_order": "antiferromagnetic", "kind_of_order_is_decided_in_this_method": true, "net_moment_μB_per_formula_unit": 0.0, "site_moments_μB": {"Pd": [1.47, -1.47], "F": [0.06, -0.06]}, "with_spin_orbit": {"sizes_of_spin_moments_μB": {"Pd": 1.46}}, "without_it_on_the_same_k_points": {"sizes_of_spin_moments_μB": {"Pd": 1.47}}, "list_of_orders": [{"order": "the ground state's order (spins opposed in 2/3 of the Pd–Pd pairs at 5.16 Å and 1/3 at 5.82 Å)", "energy_meV_per_magnetic_atom": -5.1}, {"order": "spins opposed in none of the Pd–Pd pairs at 5.16 Å and all at 5.82 Å", "energy_meV_per_magnetic_atom": -4.5}, {"order": "spins opposed in 2/3 of the Pd–Pd pairs at 5.16 Å and half at 5.82 Å", "energy_meV_per_magnetic_atom": -2.7}, {"order": "spins opposed in none of the Pd–Pd pairs at 5.16 Å and half at 5.82 Å", "energy_meV_per_magnetic_atom": -2.3}, {"order": "parallel spins", "energy_meV_per_magnetic_atom": 0}]}, "structure": {"cell": {"a": 5.16, "c": 10.009}, "sites": [["Pd", "2c", "1/3", "2/3", 0.25], ["Hf", "2b", 0, 0, 0], ["F", "12i", 0.0131, 0.3213, 0.1174]], "relaxed_in": "r²SCAN", "starting_structure": "a calculated one from the Alexandria database"}, "ground_state": {"method": "r²SCAN", "program": "dft", "energy_above_hull_meV_per_atom": 43}, "notes_on_the_results": {"notes": ["By their coarse meshes of k-points, the list's energies can be several meV off.", "Another structure of this formula, one built by analogy in space group R-3, lies 7 meV per atom below the crystal.", "Spins are opposed in 2/3 of the Pd–Pd pairs at 5.16 Å and in 1/3 at 5.82 Å. The spins form (100) layers 1.5 to 3.0 Å apart, two up and two down.", "This is the lowest state found from seven collinear starts. The list's distances and energies, per Pd, are from rougher runs with fewer k-points, on the structure relaxed from parallel spins. With the full k-points, and relaxed only where that promised a gain, this state lies 5.1 meV per Pd below parallel spins. Relaxing this order promised next to no gain, so its structure is the one to which the parallel start relaxed. The list leaves out further states, from −0.2 up.", "Without a U, the gap in r²SCAN of a compound with moments on an open d shell can be several times too narrow."]}}